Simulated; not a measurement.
{"material": "amorphous Ga₀.₉Ba₀.₁O₁.₄₅ on 4H-SiC", "family": "amorphous insulators on GaN and silicon carbide", "design": {"channel": "4H-SiC", "host": "Ga", "guest": "Ba", "share": 0.1, "nitrogen": 0}, "what": "one periodic stack of amorphous Ga₀.₉Ba₀.₁O₁.₄₅ and 4H-SiC(0001), with two interfaces", "formula": "Ba5Ga42C120H24O80Si120", "method": "Quenched from the melt with the learned potential PET-MAD, and partly relaxed in r²SCAN with the channel's inner planes held. The barriers use this stack's line-up, HSE06 edges for the channel, and dielectric-dependent PBE0 edges for the vibrating glass. The channel is two mirrored halves, whose backs are capped with hydrogen and face each other across a gap.", "check_against_measurements": {"summary": "Barriers for holes were compared with 18 photoemission values from three groups, mostly of simple oxides on GaN. A change of insulator within one group's values was 0.63 eV off, against 1.03 eV for predicting no change, but among the metal oxides alone it was hardly better than predicting no change. Barriers for electrons failed the same check (1.6 eV off, no better than no change), and oxynitrides, the interface's own dipole and the other properties are unchecked.", "properties": {"barrier for holes": {"bar": "missed, with an error in a change of 0.63 eV, where 0.5 was allowed and predicting no change gives 1.03", "least_change_taken_as_resolved": "0.65 eV"}}, "failed": {"barrier for electrons": "an error in a change of 1.63 eV, against a bar of 0.50 and 1.60 for predicting no change"}}, "known_limit": "Against 12 measured cases on GaN and SiC, ten of this method's conduction edges were within about 0.8 eV, as often high as low. MgO's was about 3 eV too low, and that of an oxide of Al and Ti 1.5 eV too high. So a change in the barrier for electrons between insulators was no better than predicting none.", "caveats": ["By our own rule, a cell is partly crystallised if its cations' strongest Bragg peak is over half a perfect crystal's. Glassy ones have 0.15 to 0.4 of it, and some lie between.", "The hybrid's gaps of these glasses can miss those of real films by about 2 eV either way. Silica's is 9.9 eV against a measured 8.9 (Afanas'ev and Stesmans, 2000), and MgO's barriers on GaN are 2.3 eV for holes and 0.1 for electrons, against a measured 1.2 and 2.8 (Supardan and colleagues, 2019)."], "quench_ps": 13.8, "partly_crystallised": false, "strongest_bragg_peak_of_the_cations": 0.232, "barriers_ev": {"electrons": -0.35, "holes": 2.308}, "r2scan_gap_at_one_k_point_ev": 2.35, "largest_force_left_ev_angstrom": 0.161, "structure_from_learned_potential": {"lattice_angstrom": [[9.228, 5.328, 0.0], [-9.228, 5.328, 0.0], [0.0, 0.0, 47.237]], "sites_fractional": [["Si", 0.0016, 0.5016, 0.5808], ["Si", 0.1692, 0.8376, 0.5809], ["Si", 0.0011, 0.0005, 0.5805], ["Si", 0.1681, 0.3369, 0.5802], ["Si", 0.3351, 0.6698, 0.5791], ["Si", 0.3328, 0.17, 0.5809], ["Si", 0.5017, 0.5051, 0.5791], ["Si", 0.668, 0.8369, 0.5791], ["Si", 0.5006, 0.0021, 0.5801], ["Si", 0.6722, 0.3409, 0.5814], ["Si", 0.8331, 0.6695, 0.5809], ["Si", 0.8326, 0.1676, 0.5795], ["C", 0.1673, 0.6691, 0.5675], ["C", 0.3347, 0.0038, 0.5671], ["C", 0.1664, 0.1687, 0.5671], ["C", 0.3344, 0.5027, 0.5662], ["C", 0.5013, 0.8361, 0.5662], ["C", 0.5025, 0.3365, 0.5679], ["C", 0.6684, 0.6702, 0.5663], ["C", 0.8354, 0.0024, 0.5668], ["C", 0.6668, 0.1709, 0.5672], ["C", 0.8367, 0.5046, 0.5673], ["C", 0.001, 0.8341, 0.5673], ["C", 0.0004, 0.335, 0.567], ["Si", 0.1663, 0.667, 0.5271], ["Si", 0.3335, 0.0008, 0.5271], ["Si", 0.1664, 0.1668, 0.5271], ["Si", 0.3335, 0.5004, 0.5266], ["Si", 0.5001, 0.8337, 0.5266], ["Si", 0.5005, 0.3335, 0.5273], ["Si", 0.667, 0.6673, 0.5267], ["Si", 0.8339, 0.0005, 0.5268], ["Si", 0.6664, 0.1677, 0.5271], ["Si", 0.834, 0.5009, 0.5272], ["Si", 0.0001, 0.8332, 0.5272], ["Si", 0.0, 0.3335, 0.527], ["C", 0.1667, 0.5, 0.5136], ["C", 0.3333, 0.8333, 0.5136], ["C", 0.1667, 1.0, 0.5136], ["C", 0.3333, 0.3333, 0.5136], ["C", 0.5, 0.6667, 0.5136], ["C", 0.5, 0.1667, 0.5136], ["C", 0.6667, 0.5, 0.5136], ["C", 0.8333, 0.8333, 0.5136], ["C", 0.6667, 1.0, 0.5136], ["C", 0.8333, 0.3333, 0.5136], ["C", 0.0, 0.6667, 0.5136], ["C", 0.0, 0.1667, 0.5136], ["Si", 0.1667, 0.5, 0.4735], ["Si", 0.3333, 0.8333, 0.4735], ["Si", 0.1667, 1.0, 0.4735], ["Si", 0.3333, 0.3333, 0.4735], ["Si", 0.5, 0.6667, 0.4735], ["Si", 0.5, 0.1667, 0.4735], ["Si", 0.6667, 0.5, 0.4735], ["Si", 0.8333, 0.8333, 0.4735], ["Si", 0.6667, 1.0, 0.4735], ["Si", 0.8333, 0.3333, 0.4735], ["Si", 0.0, 0.6667, 0.4735], ["Si", 0.0, 0.1667, 0.4735], ["C", 0.1667, 0.6667, 0.4602], ["C", 0.3333, 0.0, 0.4602], ["C", 0.1667, 0.1667, 0.4602], ["C", 0.3333, 0.5, 0.4602], ["C", 0.5, 0.8333, 0.4602], ["C", 0.5, 0.3333, 0.4602], ["C", 0.6667, 0.6667, 0.4602], ["C", 0.8333, 0.0, 0.4602], ["C", 0.6667, 0.1667, 0.4602], ["C", 0.8333, 0.5, 0.4602], ["C", 0.0, 0.8333, 0.4602], ["C", 0.0, 0.3333, 0.4602], ["Si", 0.1667, 0.6667, 0.4202], ["Si", 0.3333, 0.0, 0.4202], ["Si", 0.1667, 0.1667, 0.4202], ["Si", 0.3333, 0.5, 0.4202], ["Si", 0.5, 0.8333, 0.4202], ["Si", 0.5, 0.3333, 0.4202], ["Si", 0.6667, 0.6667, 0.4202], ["Si", 0.8333, 0.0, 0.4202], ["Si", 0.6667, 0.1667, 0.4202], ["Si", 0.8333, 0.5, 0.4202], ["Si", 0.0, 0.8333, 0.4202], ["Si", 0.0, 0.3333, 0.4202], ["C", 1.0, 0.5, 0.407], ["C", 0.1667, 0.8333, 0.407], ["C", 0.0, 0.0, 0.407], ["C", 0.1667, 0.3333, 0.407], ["C", 0.3333, 0.6667, 0.407], ["C", 0.3333, 0.1667, 0.407], ["C", 0.5, 0.5, 0.407], ["C", 0.6667, 0.8333, 0.407], ["C", 0.5, 1.0, 0.407], ["C", 0.6667, 0.3333, 0.407], ["C", 0.8333, 0.6667, 0.407], ["C", 0.8333, 0.1667, 0.407], ["Si", 1.0, 0.5, 0.3669], ["Si", 0.1667, 0.8333, 0.3669], ["Si", 0.0, 0.0, 0.3669], ["Si", 0.1667, 0.3333, 0.3669], ["Si", 0.3333, 0.6667, 0.3669], ["Si", 0.3333, 0.1667, 0.3669], ["Si", 0.5, 0.5, 0.3669], ["Si", 0.6667, 0.8333, 0.3669], ["Si", 0.5, 1.0, 0.3669], ["Si", 0.6667, 0.3333, 0.3669], ["Si", 0.8333, 0.6667, 0.3669], ["Si", 0.8333, 0.1667, 0.3669], ["C", 0.1667, 0.6667, 0.3536], ["C", 0.3333, 0.0, 0.3536], ["C", 0.1667, 0.1667, 0.3536], ["C", 0.3333, 0.5, 0.3536], ["C", 0.5, 0.8333, 0.3536], ["C", 0.5, 0.3333, 0.3536], ["C", 0.6667, 0.6667, 0.3536], ["C", 0.8333, 0.0, 0.3536], ["C", 0.6667, 0.1667, 0.3536], ["C", 0.8333, 0.5, 0.3536], ["C", 0.0, 0.8333, 0.3536], ["C", 0.0, 0.3333, 0.3536], ["H", 0.1667, 0.6667, 0.3309], ["H", 0.3333, 0.0, 0.3309], ["H", 0.1667, 0.1667, 0.3309], ["H", 0.3333, 0.5, 0.3309], ["H", 0.5, 0.8333, 0.3309], ["H", 0.5, 0.3333, 0.3309], ["H", 0.6667, 0.6667, 0.3309], ["H", 0.8333, 0.0, 0.3309], ["H", 0.6667, 0.1667, 0.3309], ["H", 0.8333, 0.5, 0.3309], ["H", 0.0, 0.8333, 0.3309], ["H", 0.0, 0.3333, 0.3309], ["Si", 0.9992, 0.5016, 0.0005], ["Si", 0.164, 0.8354, 0.9984], ["Si", 0.9975, 0.0026, 0.9989], ["Si", 0.1624, 0.3327, 0.0], ["Si", 0.334, 0.6676, 0.9998], ["Si", 0.3338, 0.1657, 0.0005], ["Si", 0.499, 0.4966, 0.9997], ["Si", 0.6633, 0.8296, 0.999], ["Si", 0.4997, 0.9979, 0.0004], ["Si", 0.6654, 0.3316, 0.0006], ["Si", 0.8292, 0.6665, 0.9993], ["Si", 0.833, 0.169, 0.0031], ["C", 0.1665, 0.6699, 0.0128], ["C", 0.3317, 0.9987, 0.0129], ["C", 0.1656, 0.1665, 0.0125], ["C", 0.3316, 0.4977, 0.0127], ["C", 0.4998, 0.8321, 0.0133], ["C", 0.4986, 0.3313, 0.0134], ["C", 0.6634, 0.6645, 0.0134], ["C", 0.8315, 0.9986, 0.0128], ["C", 0.665, 0.1662, 0.0143], ["C", 0.8316, 0.5004, 0.0129], ["C", 0.9973, 0.835, 0.0121], ["C", 0.0001, 0.3353, 0.0146], ["Si", 0.1669, 0.6679, 0.0529], ["Si", 0.3328, 0.9993, 0.0531], ["Si", 0.1664, 0.1665, 0.0531], ["Si", 0.3331, 0.4996, 0.053], ["Si", 0.5, 0.8329, 0.0532], ["Si", 0.4997, 0.333, 0.0534], ["Si", 0.6659, 0.6663, 0.0532], ["Si", 0.833, 0.9989, 0.0532], ["Si", 0.6661, 0.1666, 0.0539], ["Si", 0.8331, 0.5003, 0.0531], ["Si", 0.9995, 0.8338, 0.0527], ["Si", 0.0005, 0.3343, 0.0539], ["C", 0.1667, 0.5, 0.0665], ["C", 0.3333, 0.8333, 0.0665], ["C", 0.1667, 1.0, 0.0665], ["C", 0.3333, 0.3333, 0.0665], ["C", 0.5, 0.6667, 0.0665], ["C", 0.5, 0.1667, 0.0665], ["C", 0.6667, 0.5, 0.0665], ["C", 0.8333, 0.8333, 0.0665], ["C", 0.6667, 1.0, 0.0665], ["C", 0.8333, 0.3333, 0.0665], ["C", 0.0, 0.6667, 0.0665], ["C", 0.0, 0.1667, 0.0665], ["Si", 0.1667, 0.5, 0.1066], ["Si", 0.3333, 0.8333, 0.1066], ["Si", 0.1667, 1.0, 0.1066], ["Si", 0.3333, 0.3333, 0.1066], ["Si", 0.5, 0.6667, 0.1066], ["Si", 0.5, 0.1667, 0.1066], ["Si", 0.6667, 0.5, 0.1066], ["Si", 0.8333, 0.8333, 0.1066], ["Si", 0.6667, 1.0, 0.1066], ["Si", 0.8333, 0.3333, 0.1066], ["Si", 0.0, 0.6667, 0.1066], ["Si", 0.0, 0.1667, 0.1066], ["C", 0.1667, 0.6667, 0.12], ["C", 0.3333, 0.0, 0.12], ["C", 0.1667, 0.1667, 0.12], ["C", 0.3333, 0.5, 0.12], ["C", 0.5, 0.8333, 0.12], ["C", 0.5, 0.3333, 0.12], ["C", 0.6667, 0.6667, 0.12], ["C", 0.8333, 0.0, 0.12], ["C", 0.6667, 0.1667, 0.12], ["C", 0.8333, 0.5, 0.12], ["C", 0.0, 0.8333, 0.12], ["C", 0.0, 0.3333, 0.12], ["Si", 0.1667, 0.6667, 0.1599], ["Si", 0.3333, 0.0, 0.1599], ["Si", 0.1667, 0.1667, 0.1599], ["Si", 0.3333, 0.5, 0.1599], ["Si", 0.5, 0.8333, 0.1599], ["Si", 0.5, 0.3333, 0.1599], ["Si", 0.6667, 0.6667, 0.1599], ["Si", 0.8333, 0.0, 0.1599], ["Si", 0.6667, 0.1667, 0.1599], ["Si", 0.8333, 0.5, 0.1599], ["Si", 0.0, 0.8333, 0.1599], ["Si", 0.0, 0.3333, 0.1599], ["C", 1.0, 0.5, 0.1731], ["C", 0.1667, 0.8333, 0.1731], ["C", 0.0, 0.0, 0.1731], ["C", 0.1667, 0.3333, 0.1731], ["C", 0.3333, 0.6667, 0.1731], ["C", 0.3333, 0.1667, 0.1731], ["C", 0.5, 0.5, 0.1731], ["C", 0.6667, 0.8333, 0.1731], ["C", 0.5, 1.0, 0.1731], ["C", 0.6667, 0.3333, 0.1731], ["C", 0.8333, 0.6667, 0.1731], ["C", 0.8333, 0.1667, 0.1731], ["Si", 1.0, 0.5, 0.2132], ["Si", 0.1667, 0.8333, 0.2132], ["Si", 0.0, 0.0, 0.2132], ["Si", 0.1667, 0.3333, 0.2132], ["Si", 0.3333, 0.6667, 0.2132], ["Si", 0.3333, 0.1667, 0.2132], ["Si", 0.5, 0.5, 0.2132], ["Si", 0.6667, 0.8333, 0.2132], ["Si", 0.5, 1.0, 0.2132], ["Si", 0.6667, 0.3333, 0.2132], ["Si", 0.8333, 0.6667, 0.2132], ["Si", 0.8333, 0.1667, 0.2132], ["C", 0.1667, 0.6667, 0.2266], ["C", 0.3333, 0.0, 0.2266], ["C", 0.1667, 0.1667, 0.2266], ["C", 0.3333, 0.5, 0.2266], ["C", 0.5, 0.8333, 0.2266], ["C", 0.5, 0.3333, 0.2266], ["C", 0.6667, 0.6667, 0.2266], ["C", 0.8333, 0.0, 0.2266], ["C", 0.6667, 0.1667, 0.2266], ["C", 0.8333, 0.5, 0.2266], ["C", 0.0, 0.8333, 0.2266], ["C", 0.0, 0.3333, 0.2266], ["H", 0.1667, 0.6667, 0.2492], ["H", 0.3333, 0.0, 0.2492], ["H", 0.1667, 0.1667, 0.2492], ["H", 0.3333, 0.5, 0.2492], ["H", 0.5, 0.8333, 0.2492], ["H", 0.5, 0.3333, 0.2492], ["H", 0.6667, 0.6667, 0.2492], ["H", 0.8333, 0.0, 0.2492], ["H", 0.6667, 0.1667, 0.2492], ["H", 0.8333, 0.5, 0.2492], ["H", 0.0, 0.8333, 0.2492], ["H", 0.0, 0.3333, 0.2492], ["O", 0.0836, 0.0138, 0.7674], ["O", 0.026, 0.2, 0.708], ["O", 0.3354, 0.1642, 0.9647], ["O", 0.2, 0.6789, 0.6609], ["O", 0.1401, 0.57, 0.7995], ["O", 0.3924, 0.5704, 0.8221], ["Ga", 0.5711, 0.0106, 0.8289], ["Ga", 0.1725, 0.5123, 0.9497], ["O", 0.1825, 0.8511, 0.6155], ["Ga", 0.8657, 0.1549, 0.7295], ["Ga", 0.3354, 0.6916, 0.8064], ["O", 0.9771, 0.349, 0.7457], ["Ba", 0.6316, 0.7934, 0.8659], ["O", 0.8929, 0.5859, 0.7662], ["O", 0.8706, 0.8142, 0.7163], ["O", 0.9945, 0.3431, 0.6595], ["Ga", 0.1702, 0.012, 0.9458], ["O", 0.3888, 0.8586, 0.827], ["O", 0.7763, 0.5345, 0.6757], ["O", 0.0102, 0.0274, 0.9627], ["Ga", 0.0168, 0.6397, 0.7982], ["O", 0.1008, 0.4273, 0.8556], ["O", 0.7077, 0.9662, 0.8154], ["Ga", 0.1842, 0.949, 0.7897], ["O", 0.8184, 0.1633, 0.6141], ["O", 0.6698, 0.1793, 0.6572], ["O", 0.0527, 0.815, 0.8144], ["O", 0.7621, 0.6822, 0.8376], ["O", 0.2269, 0.2671, 0.8646], ["Ga", 0.4935, 0.1782, 0.6617], ["O", 0.1555, 0.8503, 0.9637], ["Ga", 0.6637, 0.1201, 0.9458], ["O", 0.8187, 0.6665, 0.9648], ["O", 0.3205, 0.1742, 0.6153], ["O", 0.5026, 0.841, 0.6569], ["Ga", 0.1633, 0.5025, 0.6417], ["O", 0.1325, 0.2646, 0.8075], ["Ga", 0.1605, 0.0001, 0.641], ["O", 0.5865, 0.1846, 0.9176], ["O", 0.8174, 0.6705, 0.6156], ["O", 0.5006, 0.9919, 0.6146], ["Ga", 0.9518, 0.7898, 0.8491], ["O", 0.876, 0.4947, 0.8247], ["Ga", 0.6698, 0.5227, 0.6404], ["Ga", 0.0013, 0.1722, 0.6682], ["O", 0.179, 0.3523, 0.6145], ["O", 0.6635, 0.8186, 0.9645], ["O", 0.2175, 0.8233, 0.7709], ["Ga", 0.8349, 0.8471, 0.64], ["O", 0.9911, 0.8492, 0.6611], ["Ga", 0.9663, 0.1682, 0.9421], ["O", 0.6964, 0.3661, 0.6164], ["Ga", 0.323, 0.335, 0.6397], ["O", 0.0255, 0.6929, 0.8694], ["Ga", 0.1622, 0.3754, 0.7278], ["Ga", 0.9242, 0.7192, 0.6907], ["O", 0.6886, 0.0654, 0.7141], ["Ga", 0.2425, 0.3981, 0.8347], ["Ga", 0.6718, 0.8725, 0.7821], ["Ga", 0.693, 0.4906, 0.8303], ["O", 0.7495, 0.7548, 0.7727], ["O", 0.0775, 0.2248, 0.91], ["Ga", 0.2184, 0.6908, 0.7001], ["O", 0.9514, 0.9465, 0.8651], ["Ba", 0.9029, 0.2692, 0.8036], ["O", 0.9978, 0.9852, 0.6151], ["Ga", 0.6337, 0.4242, 0.703], ["O", 0.1672, 0.0081, 0.908], ["Ga", 0.4925, 0.6729, 0.6385], ["Ga", 0.6547, 0.6592, 0.9474], ["Ga", 0.5981, 0.1627, 0.7234], ["Ga", 0.1941, 0.4132, 0.8904], ["Ga", 0.5078, 0.2876, 0.9422], ["O", 0.3211, 0.1433, 0.7967], ["O", 0.8268, 0.0178, 0.7581], ["O", 0.0269, 0.6407, 0.7105], ["Ga", 0.5137, 0.4731, 0.8901], ["O", 0.332, 0.6591, 0.9656], ["O", 0.8347, 0.1757, 0.9683], ["O", 0.0072, 0.5038, 0.9662], ["O", 0.1314, 0.5108, 0.9134], ["Ga", 0.9098, 0.897, 0.7504], ["O", 0.3343, 0.5059, 0.6563], ["Ba", 0.5701, 0.7547, 0.7074], ["O", 0.1691, 0.1706, 0.6587], ["O", 0.6097, 0.4242, 0.792], ["Ga", 0.7355, 0.1994, 0.8912], ["O", 0.8256, 0.0053, 0.6593], ["O", 0.4762, 0.7944, 0.7727], ["O", 0.5016, 0.2232, 0.7006], ["O", 0.623, 0.0528, 0.8667], ["O", 0.1413, 0.3309, 0.9648], ["O", 0.5067, 0.0961, 0.7582], ["O", 0.3908, 0.5446, 0.8853], ["O", 0.7384, 0.3631, 0.7278], ["Ga", 0.3351, 0.8469, 0.6399], ["Ga", 0.6995, 0.5633, 0.7634], ["Ga", 0.9818, 0.5093, 0.8591], ["O", 0.6588, 0.6869, 0.6571], ["Ga", 0.928, 0.4914, 0.7364], ["O", 0.5037, 0.5137, 0.6139], ["O", 0.336, 0.6737, 0.6141], ["O", 0.841, 0.3889, 0.884], ["O", 0.2562, 0.5554, 0.7147], ["O", 0.511, 0.4875, 0.9648], ["Ga", 0.6643, 0.0093, 0.6407], ["Ba", 0.4027, 0.1274, 0.8719], ["Ba", 0.9514, 0.6242, 0.9219], ["O", 0.7896, 0.1069, 0.9189], ["O", 0.2733, 0.3326, 0.7492], ["O", 0.3732, 0.8554, 0.7154], ["O", 0.6098, 0.5353, 0.7292], ["O", 0.6697, 0.8427, 0.614], ["O", 0.6132, 0.189, 0.8161], ["O", 0.6587, 0.3169, 0.9657], ["Ga", 0.3881, 0.8867, 0.7531], ["O", 0.561, 0.3993, 0.8582], ["O", 0.4233, 0.3127, 0.9123], ["Ga", 0.0899, 0.0983, 0.8846], ["O", 0.5074, 1.0, 0.9663], ["Ga", 0.5162, 0.2197, 0.7883], ["Ga", 0.8367, 0.3225, 0.6363], ["Ga", 0.2054, 0.2143, 0.7784], ["O", 0.6708, 0.6289, 0.9099], ["O", 0.5016, 0.3578, 0.6564], ["O", 0.3262, 0.0025, 0.6585], ["O", 0.0012, 0.4889, 0.6159]]}, "structure_after_r2scan": {"lattice_angstrom": [[9.228, 5.328, 0.0], [-9.228, 5.328, 0.0], [0.0, 0.0, 47.237]], "sites_fractional": [["Si", 0.0004, 0.4981, 0.5809], ["Si", 0.1683, 0.8341, 0.5808], ["Si", 1.0, 0.9968, 0.5806], ["Si", 0.1671, 0.3335, 0.5801], ["Si", 0.3338, 0.6664, 0.579], ["Si", 0.3319, 0.1666, 0.5807], ["Si", 0.5005, 0.5013, 0.579], ["Si", 0.6664, 0.8332, 0.579], ["Si", 0.4995, 0.9987, 0.5802], ["Si", 0.671, 0.3374, 0.5812], ["Si", 0.8319, 0.6661, 0.5807], ["Si", 0.8315, 0.1641, 0.5795], ["C", 0.1661, 0.6659, 0.5676], ["C", 0.3339, 0.0009, 0.5672], ["C", 0.1654, 0.1657, 0.5672], ["C", 0.3335, 0.4999, 0.5663], ["C", 0.5001, 0.8332, 0.5663], ["C", 0.5015, 0.3334, 0.5679], ["C", 0.6671, 0.667, 0.5663], ["C", 0.8344, 0.9992, 0.567], ["C", 0.6658, 0.1678, 0.5674], ["C", 0.8357, 0.5016, 0.5674], ["C", 0.0002, 0.8312, 0.5673], ["C", 0.9993, 0.3319, 0.5671], ["Si", 0.166, 0.6664, 0.5272], ["Si", 0.3334, 0.0003, 0.5272], ["Si", 0.166, 0.1662, 0.5271], ["Si", 0.3334, 0.5, 0.5266], ["Si", 0.4999, 0.8332, 0.5266], ["Si", 0.5004, 0.3329, 0.5273], ["Si", 0.6668, 0.6668, 0.5267], ["Si", 0.8339, 0.9999, 0.5269], ["Si", 0.6661, 0.1671, 0.5271], ["Si", 0.834, 0.5004, 0.5272], ["Si", 0.0, 0.8326, 0.5272], ["Si", 0.9998, 0.333, 0.527], ["C", 0.1667, 0.5, 0.5136], ["C", 0.3333, 0.8333, 0.5136], ["C", 0.1667, 1.0, 0.5136], ["C", 0.3333, 0.3333, 0.5136], ["C", 0.5, 0.6667, 0.5136], ["C", 0.5, 0.1667, 0.5136], ["C", 0.6667, 0.5, 0.5136], ["C", 0.8333, 0.8333, 0.5136], ["C", 0.6667, 1.0, 0.5136], ["C", 0.8333, 0.3333, 0.5136], ["C", 0.0, 0.6667, 0.5136], ["C", 0.0, 0.1667, 0.5136], ["Si", 0.1667, 0.5, 0.4735], ["Si", 0.3333, 0.8333, 0.4735], ["Si", 0.1667, 1.0, 0.4735], ["Si", 0.3333, 0.3333, 0.4735], ["Si", 0.5, 0.6667, 0.4735], ["Si", 0.5, 0.1667, 0.4735], ["Si", 0.6667, 0.5, 0.4735], ["Si", 0.8333, 0.8333, 0.4735], ["Si", 0.6667, 1.0, 0.4735], ["Si", 0.8333, 0.3333, 0.4735], ["Si", 0.0, 0.6667, 0.4735], ["Si", 0.0, 0.1667, 0.4735], ["C", 0.1667, 0.6667, 0.4602], ["C", 0.3333, 0.0, 0.4602], ["C", 0.1667, 0.1667, 0.4602], ["C", 0.3333, 0.5, 0.4602], ["C", 0.5, 0.8333, 0.4602], ["C", 0.5, 0.3333, 0.4602], ["C", 0.6667, 0.6667, 0.4602], ["C", 0.8333, 0.0, 0.4602], ["C", 0.6667, 0.1667, 0.4602], ["C", 0.8333, 0.5, 0.4602], ["C", 0.0, 0.8333, 0.4602], ["C", 0.0, 0.3333, 0.4602], ["Si", 0.1667, 0.6667, 0.4202], ["Si", 0.3333, 0.0, 0.4202], ["Si", 0.1667, 0.1667, 0.4202], ["Si", 0.3333, 0.5, 0.4202], ["Si", 0.5, 0.8333, 0.4202], ["Si", 0.5, 0.3333, 0.4202], ["Si", 0.6667, 0.6667, 0.4202], ["Si", 0.8333, 0.0, 0.4202], ["Si", 0.6667, 0.1667, 0.4202], ["Si", 0.8333, 0.5, 0.4202], ["Si", 0.0, 0.8333, 0.4202], ["Si", 0.0, 0.3333, 0.4202], ["C", 1.0, 0.5, 0.407], ["C", 0.1667, 0.8333, 0.407], ["C", 0.0, 0.0, 0.407], ["C", 0.1667, 0.3333, 0.407], ["C", 0.3333, 0.6667, 0.407], ["C", 0.3333, 0.1667, 0.407], ["C", 0.5, 0.5, 0.407], ["C", 0.6667, 0.8333, 0.407], ["C", 0.5, 1.0, 0.407], ["C", 0.6667, 0.3333, 0.407], ["C", 0.8333, 0.6667, 0.407], ["C", 0.8333, 0.1667, 0.407], ["Si", 1.0, 0.5, 0.3669], ["Si", 0.1667, 0.8333, 0.3669], ["Si", 0.0, 0.0, 0.3669], ["Si", 0.1667, 0.3333, 0.3669], ["Si", 0.3333, 0.6667, 0.3669], ["Si", 0.3333, 0.1667, 0.3669], ["Si", 0.5, 0.5, 0.3669], ["Si", 0.6667, 0.8333, 0.3669], ["Si", 0.5, 1.0, 0.3669], ["Si", 0.6667, 0.3333, 0.3669], ["Si", 0.8333, 0.6667, 0.3669], ["Si", 0.8333, 0.1667, 0.3669], ["C", 0.1667, 0.6667, 0.3536], ["C", 0.3333, 0.0, 0.3536], ["C", 0.1667, 0.1667, 0.3536], ["C", 0.3333, 0.5, 0.3536], ["C", 0.5, 0.8333, 0.3536], ["C", 0.5, 0.3333, 0.3536], ["C", 0.6667, 0.6667, 0.3536], ["C", 0.8333, 0.0, 0.3536], ["C", 0.6667, 0.1667, 0.3536], ["C", 0.8333, 0.5, 0.3536], ["C", 0.0, 0.8333, 0.3536], ["C", 0.0, 0.3333, 0.3536], ["H", 0.1667, 0.6667, 0.3309], ["H", 0.3333, 0.0, 0.3309], ["H", 0.1667, 0.1667, 0.3309], ["H", 0.3333, 0.5, 0.3309], ["H", 0.5, 0.8333, 0.3309], ["H", 0.5, 0.3333, 0.3309], ["H", 0.6667, 0.6667, 0.3309], ["H", 0.8333, 0.0, 0.3309], ["H", 0.6667, 0.1667, 0.3309], ["H", 0.8333, 0.5, 0.3309], ["H", 0.0, 0.8333, 0.3309], ["H", 0.0, 0.3333, 0.3309], ["Si", 0.9998, 0.502, 0.0007], ["Si", 0.1652, 0.8329, 0.9993], ["Si", 0.0009, 0.0015, 0.9993], ["Si", 0.1631, 0.3324, 0.9998], ["Si", 0.3328, 0.6674, 0.9999], ["Si", 0.3356, 0.1654, 0.9999], ["Si", 0.4974, 0.5002, 0.9995], ["Si", 0.6641, 0.8331, 0.9998], ["Si", 0.4996, 0.0009, 0.0013], ["Si", 0.6678, 0.3351, 0.9995], ["Si", 0.8306, 0.669, 0.9992], ["Si", 0.8336, 0.1688, 0.0014], ["C", 0.1669, 0.6686, 0.0134], ["C", 0.3323, 0.9991, 0.0136], ["C", 0.1676, 0.1672, 0.0122], ["C", 0.3303, 0.4983, 0.013], ["C", 0.4997, 0.8337, 0.0132], ["C", 0.4996, 0.3336, 0.0126], ["C", 0.6644, 0.6677, 0.0132], ["C", 0.8334, 0.9997, 0.0126], ["C", 0.6673, 0.1685, 0.0138], ["C", 0.8328, 0.5027, 0.0126], ["C", 0.9988, 0.8347, 0.0125], ["C", 0.9991, 0.3339, 0.0139], ["Si", 0.1668, 0.6673, 0.0532], ["Si", 0.3329, 0.9995, 0.0533], ["Si", 0.1671, 0.1669, 0.053], ["Si", 0.3324, 0.4993, 0.053], ["Si", 0.4998, 0.8329, 0.0533], ["Si", 0.4998, 0.3332, 0.0529], ["Si", 0.6662, 0.667, 0.0531], ["Si", 0.8334, 0.9993, 0.0531], ["Si", 0.667, 0.1674, 0.0535], ["Si", 0.8331, 0.5005, 0.0529], ["Si", 0.9996, 0.8335, 0.0529], ["Si", 0.9999, 0.3336, 0.0535], ["C", 0.1667, 0.5, 0.0665], ["C", 0.3333, 0.8333, 0.0665], ["C", 0.1667, 1.0, 0.0665], ["C", 0.3333, 0.3333, 0.0665], ["C", 0.5, 0.6667, 0.0665], ["C", 0.5, 0.1667, 0.0665], ["C", 0.6667, 0.5, 0.0665], ["C", 0.8333, 0.8333, 0.0665], ["C", 0.6667, 1.0, 0.0665], ["C", 0.8333, 0.3333, 0.0665], ["C", 0.0, 0.6667, 0.0665], ["C", 0.0, 0.1667, 0.0665], ["Si", 0.1667, 0.5, 0.1066], ["Si", 0.3333, 0.8333, 0.1066], ["Si", 0.1667, 1.0, 0.1066], ["Si", 0.3333, 0.3333, 0.1066], ["Si", 0.5, 0.6667, 0.1066], ["Si", 0.5, 0.1667, 0.1066], ["Si", 0.6667, 0.5, 0.1066], ["Si", 0.8333, 0.8333, 0.1066], ["Si", 0.6667, 1.0, 0.1066], ["Si", 0.8333, 0.3333, 0.1066], ["Si", 0.0, 0.6667, 0.1066], ["Si", 0.0, 0.1667, 0.1066], ["C", 0.1667, 0.6667, 0.12], ["C", 0.3333, 0.0, 0.12], ["C", 0.1667, 0.1667, 0.12], ["C", 0.3333, 0.5, 0.12], ["C", 0.5, 0.8333, 0.12], ["C", 0.5, 0.3333, 0.12], ["C", 0.6667, 0.6667, 0.12], ["C", 0.8333, 0.0, 0.12], ["C", 0.6667, 0.1667, 0.12], ["C", 0.8333, 0.5, 0.12], ["C", 0.0, 0.8333, 0.12], ["C", 0.0, 0.3333, 0.12], ["Si", 0.1667, 0.6667, 0.1599], ["Si", 0.3333, 0.0, 0.1599], ["Si", 0.1667, 0.1667, 0.1599], ["Si", 0.3333, 0.5, 0.1599], ["Si", 0.5, 0.8333, 0.1599], ["Si", 0.5, 0.3333, 0.1599], ["Si", 0.6667, 0.6667, 0.1599], ["Si", 0.8333, 0.0, 0.1599], ["Si", 0.6667, 0.1667, 0.1599], ["Si", 0.8333, 0.5, 0.1599], ["Si", 0.0, 0.8333, 0.1599], ["Si", 0.0, 0.3333, 0.1599], ["C", 1.0, 0.5, 0.1731], ["C", 0.1667, 0.8333, 0.1731], ["C", 0.0, 0.0, 0.1731], ["C", 0.1667, 0.3333, 0.1731], ["C", 0.3333, 0.6667, 0.1731], ["C", 0.3333, 0.1667, 0.1731], ["C", 0.5, 0.5, 0.1731], ["C", 0.6667, 0.8333, 0.1731], ["C", 0.5, 1.0, 0.1731], ["C", 0.6667, 0.3333, 0.1731], ["C", 0.8333, 0.6667, 0.1731], ["C", 0.8333, 0.1667, 0.1731], ["Si", 1.0, 0.5, 0.2132], ["Si", 0.1667, 0.8333, 0.2132], ["Si", 0.0, 0.0, 0.2132], ["Si", 0.1667, 0.3333, 0.2132], ["Si", 0.3333, 0.6667, 0.2132], ["Si", 0.3333, 0.1667, 0.2132], ["Si", 0.5, 0.5, 0.2132], ["Si", 0.6667, 0.8333, 0.2132], ["Si", 0.5, 1.0, 0.2132], ["Si", 0.6667, 0.3333, 0.2132], ["Si", 0.8333, 0.6667, 0.2132], ["Si", 0.8333, 0.1667, 0.2132], ["C", 0.1667, 0.6667, 0.2266], ["C", 0.3333, 0.0, 0.2266], ["C", 0.1667, 0.1667, 0.2266], ["C", 0.3333, 0.5, 0.2266], ["C", 0.5, 0.8333, 0.2266], ["C", 0.5, 0.3333, 0.2266], ["C", 0.6667, 0.6667, 0.2266], ["C", 0.8333, 0.0, 0.2266], ["C", 0.6667, 0.1667, 0.2266], ["C", 0.8333, 0.5, 0.2266], ["C", 0.0, 0.8333, 0.2266], ["C", 0.0, 0.3333, 0.2266], ["H", 0.1667, 0.6667, 0.2492], ["H", 0.3333, 0.0, 0.2492], ["H", 0.1667, 0.1667, 0.2492], ["H", 0.3333, 0.5, 0.2492], ["H", 0.5, 0.8333, 0.2492], ["H", 0.5, 0.3333, 0.2492], ["H", 0.6667, 0.6667, 0.2492], ["H", 0.8333, 0.0, 0.2492], ["H", 0.6667, 0.1667, 0.2492], ["H", 0.8333, 0.5, 0.2492], ["H", 0.0, 0.8333, 0.2492], ["H", 0.0, 0.3333, 0.2492], ["O", 0.0765, 0.9774, 0.7692], ["O", 0.02, 0.1766, 0.7066], ["O", 0.3389, 0.1494, 0.9645], ["O", 0.1979, 0.6664, 0.6613], ["O", 0.1415, 0.5346, 0.7987], ["O", 0.3916, 0.5297, 0.8234], ["Ga", 0.5721, 0.9718, 0.8292], ["Ga", 0.172, 0.5124, 0.95], ["O", 0.1808, 0.8437, 0.6156], ["Ga", 0.861, 0.1266, 0.7286], ["Ga", 0.3356, 0.6494, 0.8064], ["O", 0.9731, 0.3197, 0.7458], ["Ba", 0.6141, 0.7358, 0.8631], ["O", 0.8961, 0.5575, 0.7675], ["O", 0.8685, 0.7855, 0.716], ["O", 0.9933, 0.332, 0.6593], ["Ga", 0.1726, 0.9942, 0.9462], ["O", 0.395, 0.8119, 0.8282], ["O", 0.7749, 0.517, 0.6751], ["O", 0.0174, 0.0189, 0.9631], ["Ga", 0.0201, 0.6064, 0.7995], ["O", 0.107, 0.3945, 0.8567], ["O", 0.7133, 0.9428, 0.8133], ["Ga", 0.1809, 0.9171, 0.7913], ["O", 0.8169, 0.1569, 0.6142], ["O", 0.6694, 0.17, 0.6573], ["O", 0.0645, 0.7813, 0.8175], ["O", 0.7707, 0.6536, 0.8356], ["O", 0.2402, 0.2166, 0.8614], ["Ga", 0.4916, 0.1662, 0.6615], ["O", 0.1588, 0.8385, 0.9648], ["Ga", 0.662, 0.0121, 0.946], ["O", 0.8188, 0.6754, 0.9647], ["O", 0.3201, 0.168, 0.6154], ["O", 0.501, 0.8307, 0.6569], ["Ga", 0.1616, 0.4921, 0.641], ["O", 0.1318, 0.2362, 0.8068], ["Ga", 0.1591, 0.9896, 0.6406], ["O", 0.5984, 0.1062, 0.9193], ["O", 0.8154, 0.6641, 0.6156], ["O", 0.4989, 0.9853, 0.6149], ["Ga", 0.9538, 0.7558, 0.851], ["O", 0.8786, 0.4571, 0.8257], ["Ga", 0.6665, 0.5102, 0.6399], ["Ga", 0.9983, 0.1599, 0.6668], ["O", 0.1776, 0.3459, 0.6146], ["O", 0.6599, 0.8346, 0.9636], ["O", 0.2208, 0.7969, 0.7721], ["Ga", 0.8338, 0.835, 0.6397], ["O", 0.9902, 0.8365, 0.661], ["Ga", 0.9799, 0.154, 0.942], ["O", 0.6944, 0.3599, 0.6165], ["Ga", 0.3215, 0.3254, 0.6395], ["O", 0.0009, 0.6399, 0.8727], ["Ga", 0.1563, 0.3463, 0.7272], ["Ga", 0.9266, 0.6992, 0.6894], ["O", 0.6817, 0.0388, 0.7144], ["Ga", 0.244, 0.3539, 0.836], ["Ga", 0.6729, 0.8438, 0.7808], ["Ga", 0.6981, 0.4599, 0.8312], ["O", 0.7511, 0.7255, 0.7729], ["O", 0.0874, 0.2076, 0.9088], ["Ga", 0.2162, 0.6669, 0.7002], ["O", 0.9578, 0.9149, 0.8661], ["Ba", 0.9025, 0.2358, 0.8031], ["O", 0.9964, 0.9781, 0.6153], ["Ga", 0.6366, 0.4054, 0.7031], ["O", 0.1822, 0.9963, 0.9086], ["Ga", 0.492, 0.664, 0.638], ["Ga", 0.6529, 0.6591, 0.9475], ["Ga", 0.5956, 0.1409, 0.7232], ["Ga", 0.1901, 0.3958, 0.8927], ["Ga", 0.5205, 0.1967, 0.9432], ["O", 0.3188, 0.1136, 0.7963], ["O", 0.8253, 0.9866, 0.7564], ["O", 0.025, 0.6181, 0.7106], ["Ga", 0.516, 0.4351, 0.8948], ["O", 0.3302, 0.6621, 0.9655], ["O", 0.8342, 0.1592, 0.9661], ["O", 0.0082, 0.5027, 0.9664], ["O", 0.1255, 0.4958, 0.9136], ["Ga", 0.9089, 0.8659, 0.7501], ["O", 0.334, 0.4971, 0.6562], ["Ba", 0.5664, 0.7284, 0.7071], ["O", 0.1678, 0.1604, 0.6584], ["O", 0.6144, 0.3921, 0.793], ["Ga", 0.7431, 0.1352, 0.8922], ["O", 0.8231, 0.9929, 0.6587], ["O", 0.4762, 0.7621, 0.7723], ["O", 0.5015, 0.2052, 0.7008], ["O", 0.627, 0.9986, 0.8667], ["O", 0.1422, 0.3283, 0.9643], ["O", 0.5109, 0.0708, 0.7588], ["O", 0.3853, 0.4952, 0.8885], ["O", 0.7408, 0.3411, 0.7273], ["Ga", 0.333, 0.8359, 0.6399], ["Ga", 0.7025, 0.5341, 0.7644], ["Ga", 0.9762, 0.4648, 0.8609], ["O", 0.6574, 0.6745, 0.657], ["Ga", 0.9302, 0.4669, 0.7365], ["O", 0.5018, 0.5056, 0.6141], ["O", 0.3338, 0.6671, 0.6142], ["O", 0.8379, 0.3247, 0.8839], ["O", 0.2493, 0.5284, 0.7152], ["O", 0.5011, 0.509, 0.9652], ["Ga", 0.6623, 0.9991, 0.6403], ["Ba", 0.4177, 0.1023, 0.8712], ["Ba", 0.883, 0.5401, 0.923], ["O", 0.8052, 0.041, 0.9184], ["O", 0.2621, 0.293, 0.7478], ["O", 0.3712, 0.828, 0.7162], ["O", 0.6096, 0.5087, 0.7307], ["O", 0.6661, 0.8343, 0.6141], ["O", 0.5959, 0.1481, 0.8192], ["O", 0.6689, 0.3326, 0.9649], ["Ga", 0.3897, 0.8598, 0.7539], ["O", 0.5743, 0.3822, 0.8608], ["O", 0.4727, 0.2731, 0.9138], ["Ga", 0.0991, 0.0727, 0.8841], ["O", 0.5093, 0.01, 0.9666], ["Ga", 0.5146, 0.1877, 0.7895], ["Ga", 0.8353, 0.3148, 0.6363], ["Ga", 0.2009, 0.1802, 0.7778], ["O", 0.6651, 0.6129, 0.9108], ["O", 0.4989, 0.3459, 0.6569], ["O", 0.3237, 0.9913, 0.6587], ["O", 0.9994, 0.4825, 0.6161]]}, "definitions": "The barrier for holes is the channel's valence edge less the insulator's, and that for electrons is the insulator's conduction edge less the channel's. By our own rule, the glass's valence edge passes over one filled level for every 20 anions, which in oxides usually puts it 0.2 to 0.7 eV under the highest, and with nitrogen can put it further. Its conduction edge passes over up to as many empty levels that are spread over fewer than ten atoms.", "run_times": ["r²SCAN and HSE06 on the channel's crystal (8 atoms): 8 s on 16 vCPUs (Intel Xeon).", "melt, quench and vibrations of the glass with PET-MAD, 6 runs (120 atoms): 2,354 to 5,674 s each on 4 vCPUs (AMD EPYC).", "r²SCAN relaxation of the glass in the DFT code, 6 runs (120 atoms): 189 to 920 s each on 16 vCPUs (AMD EPYC, Intel Xeon).", "levels of the glass in the DFT code, once with HSE06 and twice with dielectric-dependent PBE0, 6 runs (120 atoms): 683 to 1,660 s each on 16 vCPUs (Intel Xeon).", "melt and quench of the insulator on the channel with PET-MAD, 10 runs (295 atoms): 1,328 to 2,209 s each on 16 vCPUs (AMD EPYC).", "r²SCAN relaxation of the stack in the DFT code, 10 runs (391 atoms): 235 to 447 s each on 16 vCPUs (Intel Xeon)."]}